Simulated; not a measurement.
{"formula": "Ba2USe2S2", "space_group": "I4/mmm", "property": "plasma frequency and Fermi velocity", "method": {"name": "r²SCAN+rVV10", "program": "The DFT code and BoltzTraP2 26.3.1", "known_error": "In our tests on 28 metals, its plasma frequencies missed the measured ones by 13% in the median and were mostly too high, most of all in the magnets Fe and FeSn, at 1.7 and 2.6 times the measured."}, "notes": ["BoltzTraP2 interpolated the bands from 244 irreducible k-points. The sums over the Fermi surface are at 300 K, without spin–orbit coupling. The plasma frequency is Drude's, unscreened. All electrons are taken to have one mean free path λ, which isn't calculated. Correlations that make electrons heavier are left out.", "In reality an actinide's 5f bands are much changed by spin–orbit coupling and by correlation, which are left out, so these figures are only a rough guide wherever those bands reach the Fermi level.", "These are the figures of the magnetic order that is given, and can change much with that order.", "The remaining notes are on the crystal's structure and ground state.", "A partly filled 5f shell has several states in r²SCAN, and a calculation can end in one that is up to 0.1 eV per atom above the lowest, with another gap and another ranking of the magnetic orders.", "The ground state's moments on uranium are the spins alone, without the orbital moments that spin–orbit coupling brings. The real moments on uranium, and their order, may be quite different, or they may vanish.", "r²SCAN puts the filled 5f levels of uranium too high and the empty ones too low, which can close a gap, and then makes its magnetic order unreliable.", "r²SCAN+rVV10 can give a metal moments that are too large, or that the real one lacks, and can choose the wrong order."], "caution": "The crystal's structure or ground state is in some doubt; see the notes after the results.", "structure": {"cell": {"a": 5.202, "c": 16.53}, "sites": [["Ba", "4e", 0, 0, 0.3618], ["U", "2a", 0, 0, 0], ["Se", "4e", 0, 0, 0.1699], ["S", "4c", 0, 0.5, 0]], "relaxed_in": "r²SCAN+rVV10", "starting_structure": "a calculated one from the Alexandria database"}, "values": {"plasma_frequency_eV": 1.33, "rms_fermi_velocity_1e5_m_per_s": 2.93, "resistivity_times_mean_free_path_1e-16_ohm_m2": 83.5, "lowest_plasma_frequency_eV": 0.27, "highest_plasma_frequency_eV": 1.62, "resistivity_times_mean_free_path_along_best_axis_1e-16_ohm_m2": 56.5, "resistivity_times_mean_free_path_along_worst_axis_1e-16_ohm_m2": null, "spin_polarisation_of_current_percent": 100}, "ground_state": {"method": "r²SCAN+rVV10", "program": "dft", "energy_above_hull_meV_per_atom": 54, "magnetic_order": "ferromagnetic", "kind_of_order_is_decided_in_this_method": false}, "notes_on_the_results": {"notes": ["The plasma frequency is 1.62 eV in the ab plane and 0.27 along c, with a root mean square of 1.33.", "The resistivity times λ is 56.5 × 10⁻¹⁶ Ω m² in the ab plane and 1900 along c, with a harmonic mean of 83.5. A product of over 999 isn't given as a value, since it is only rough, and the k-mesh's noise can make it far too low.", "The mean plasma frequency is 1.33 eV for the majority spin and 0.00 eV for the minority spin, which add in squares. In these sums the two spins have 0.25 and 0.00 states per eV and atom. With one relaxation time, the current's spin polarisation is 100%, in favour of the majority spin.", "The remaining notes are on the crystal's structure and ground state.", "The magnetic order is undecided, since the lowest states are too close to rank with confidence.", "The magnetic order is in doubt, since the runs that ranked the orders may have filled the orbitals differently.", "Spin–orbit coupling takes the ground state's density of states at the Fermi level from 0.26 to 0.56 per eV per atom. So large a change may come from a sharp peak, and is then unreliable."]}, "run_times": {"this_property": ["r²SCAN+rVV10 single point with band energies, 5 runs (7 atoms, 392 k-points, spin-polarised): from 27 s (bands at 100 k-points) to 94 s (bands at 320 k-points) on 16 vCPUs (Intel Xeon), summing to 3.8 min.", "BoltzTraP2, band interpolation and Boltzmann transport, 3 runs (7 atoms, 4 bands): from 2 s (244 irreducible k-points) to 4 s (100 irreducible k-points) on 4 vCPUs (AMD EPYC), summing to 9 s.", "Together these used 61 vCPU-minutes."]}}